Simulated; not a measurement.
{"conductor": "Mo (bcc)", "boundary": "Σ3 (11 11 -4)/(1 1 16)[1-10] asymmetric tilt boundary", "disorientation_deg": 60.0, "series": ["The resistance of grain boundaries in Mo (bcc): the misorientation of the (111) twin, on other planes through [1-10]", "The resistance of the Σ3 (11 11 -4)/(1 1 16)[1-10] asymmetric tilt boundary in cubic conductors"], "method": "Landauer transmission at zero bias between two semi-infinite perfect crystals, from plane-wave PAW DFT in our DFT code, in r²SCAN, PBEsol and LAK (the meta-GGA of Lebeda, Aschebrock and Kümmel), all on one structure. The junction's potential comes from a slab of 257 atoms, with about 15 Å or more of each crystal, k-points that span 38 Å or more, a Gaussian smearing of 0.1 eV and no search for lower electronic states. Each crystal's potential comes from a bulk run of its own. The plane waves fade out smoothly around 450 eV in r²SCAN, 300 eV in PBEsol and 570 eV in LAK. The conductance per area, G, is averaged over the electrons' energies at 300 K, with the atoms at rest, and is summed over 295 inequivalent k-points in r²SCAN, which the program refined. With G₁ and G₂ the perfect crystals' ballistic conductances, the specific resistance is 1/G − (1/G₁ + 1/G₂)/2, a formula that takes the arriving electrons' directions to be randomised. 1 fΩ m² is 10⁻¹⁵ Ω m². In r²SCAN, PBEsol and LAK we left out the program's second self-consistent run, at 300 K and on refined k-points.", "structure_found_by": "The clean boundary is flat, ordered and at 0 K. 2,320 trials on interatomic potentials, ranked by the learned potential PET-MAD, proposed its forms. r²SCAN relaxed the best in a periodic bicrystal, whose boundaries are about 15 Å apart, and this is the lowest that ended soundly, or the simplest that ties with it. It was then set between two perfect crystals at r²SCAN's lattice, which were held at the offset of that bicrystal's grains, and r²SCAN relaxed the 21 Å between them again, in a slab with about 7 Å or more of each.", "tests": "On 15 ordered grain boundaries in 11 conductors, 25 Å of each crystal in the slab changed the resistance by at most 0.5%. Relaxing a region about 10 Å thicker around each of those boundaries changed its resistance by at most 2%. As a second code, SIESTA with TBtrans repeated 200 of our smaller ordered boundaries in PBEsol, on the same structures and by the same formula. Of those, 95 had a guest, and 183 were drawn at random. It gave no result on 2 more. Our DFT code's whole resistance differed from SIESTA's by a median 1.3%, and by at most 20%.", "lab_check": "This method missed its lab check. As a share of what measured polycrystals show for each boundary crossed, which is itself uncertain by up to twofold, the median resistance of clean coincidence boundaries was about 90% in Al, 20% in Cu and 20% in Ni. Against less certain measurements it was about 50% in Au and 80% in Mo. Aluminium's coherent twin resisted 9 times as much as in its one measurement, in each of two programs. Earlier studies by this method missed too, as real boundaries in bulk metals resisted more than the calculated ones.", "doubts": ["Some of these results are doubtful; see the notes after them."], "results": {"r²SCAN": {"specific_resistance_fOhm_m2": 0.911, "conductance_per_fOhm_m2": 0.576, "perfect_crystal's_ballistic_conductance_per_fOhm_m2": {"lower grain": 1.19, "upper grain": 1.24}, "percent_of_channels_reflected": {"lower grain": 51.4, "upper grain": 53.5}, "percent_that_must_reflect_for_want_of_a_channel_at_the_same_wavevector_of_this_cell": {"lower grain": 8.0, "upper grain": 12.0}, "program's_estimate_of_the_k_sum's_error_in_the_conductance_percent": 0.9}, "PBEsol": {"specific_resistance_fOhm_m2": 0.883, "conductance_per_fOhm_m2": 0.5941, "perfect_crystal's_ballistic_conductance_per_fOhm_m2": {"lower grain": 1.23, "upper grain": 1.27}, "percent_of_channels_reflected": {"lower grain": 51.5, "upper grain": 53.4}, "percent_that_must_reflect_for_want_of_a_channel_at_the_same_wavevector_of_this_cell": {"lower grain": 8.0, "upper grain": 11.0}, "program's_estimate_of_the_k_sum's_error_in_the_conductance_percent": 0.9}, "LAK": {"specific_resistance_fOhm_m2": 0.955, "conductance_per_fOhm_m2": 0.5521, "perfect_crystal's_ballistic_conductance_per_fOhm_m2": {"lower grain": 1.14, "upper grain": 1.2}, "percent_of_channels_reflected": {"lower grain": 51.5, "upper grain": 53.8}, "percent_that_must_reflect_for_want_of_a_channel_at_the_same_wavevector_of_this_cell": {"lower grain": 7.0, "upper grain": 12.0}, "program's_estimate_of_the_k_sum's_error_in_the_conductance_percent": 0.8}}, "range_across_methods_as_percent_of_their_mean": 7.8, "resistivity_that_one_such_boundary_across_a_line_every_10_nm_would_add_uOhm_cm": {"r²SCAN": 9.11, "PBEsol": 8.83, "LAK": 9.55}, "copper_calculated_likewise": {"boundary": "Σ5 (210)[001] symmetric tilt boundary", "specific_resistance_fOhm_m2": {"r²SCAN": 0.142, "PBEsol": 0.14, "LAK": 0.146}, "this_boundary's_over_that": {"r²SCAN": 6.4, "PBEsol": 6.3, "LAK": 6.5}}, "the_boundary": {"about": "In r²SCAN, for the clean boundary in the periodic bicrystal. A bond joins atoms within 3.8 Å. An atom is disturbed if its neighbours lie, as a root mean square, over a tenth of the shortest bond from their places in either grain.", "lattice_constants_A": [3.151, 3.151, 3.151], "energy_J_m2": 1.508, "excess_volume_A3_per_A2": 0.17, "repeat's_area_A2": 79.7, "the_boundary's_plane_is": "no mirror or glide plane", "disturbed_atoms_per_nm2": 31.4, "net_bonds_missing_per_nm2": 15.1, "shortest_distances_A": {"bicrystal": {"Mo–Mo": 2.46}, "bulk": {"Mo–Mo": 2.73}}}, "its_electrons": {"method": "r²SCAN", "percent_reflected_at_0.15_eV_below_the_Fermi_level_at_it_and_0.15_eV_above": [52, 52, 53], "least_and_most_Bader_charge_e": {"between_the_crystals": {"Mo": [-0.21, 0.08]}, "in_the_lower_crystal": {"Mo": 0.01}}}, "structure": {"repeat_in_the_plane_A": [[4.4559, 0.0, 0.0], [-2.2279, 17.893, 0.0]], "lower_crystal": {"fills_the_heights_below_A": 3.734, "vectors_A": [[-4.4559, 0.0, 0.0], [2.2279, -17.893, 0.0], [0.0, -8.1836, 0.1962]], "atoms_A": [["Mo", 1.114, 8.946, 6.775]]}, "atoms_between_A": [["Mo", 3.342, 6.446, 3.837], ["Mo", 1.114, 16.153, 4.034], ["Mo", 1.114, 7.97, 4.229], ["Mo", -1.114, 17.675, 4.417], ["Mo", -1.114, 9.488, 4.612], ["Mo", 3.342, 1.31, 4.806], ["Mo", 1.114, 11.018, 5.002], ["Mo", 1.114, 2.827, 5.203], ["Mo", -1.114, 12.537, 5.394], ["Mo", 3.342, 4.357, 5.594], ["Mo", 1.114, 14.065, 5.787], ["Mo", 1.114, 5.878, 5.991], ["Mo", -1.114, 15.588, 6.183], ["Mo", 3.342, 7.405, 6.38], ["Mo", 1.114, 17.12, 6.574], ["Mo", 1.114, 8.928, 6.769], ["Mo", 1.114, 0.751, 6.969], ["Mo", -1.114, 10.46, 7.162], ["Mo", 3.342, 2.274, 7.368], ["Mo", 1.114, 11.983, 7.556], ["Mo", 1.114, 3.807, 7.758], ["Mo", -1.114, 13.513, 7.949], ["Mo", 3.342, 5.327, 8.152], ["Mo", 1.114, 15.041, 8.342], ["Mo", 1.114, 6.852, 8.55], ["Mo", -1.114, 16.568, 8.732], ["Mo", 3.342, 8.379, 8.939], ["Mo", 3.342, 0.197, 9.134], ["Mo", 1.114, 9.912, 9.314], ["Mo", 1.114, 1.726, 9.524], ["Mo", -1.114, 11.43, 9.717], ["Mo", 3.342, 3.257, 9.899], ["Mo", 1.114, 12.959, 10.104], ["Mo", 1.114, 4.774, 10.322], ["Mo", -1.114, 14.487, 10.477], ["Mo", 3.342, 6.298, 10.701], ["Mo", 1.114, 16.003, 10.895], ["Mo", 1.114, 7.807, 11.089], ["Mo", -1.114, 17.533, 11.281], ["Mo", -1.114, 9.342, 11.471], ["Mo", 3.342, 1.139, 11.663], ["Mo", 1.114, 10.882, 11.852], ["Mo", 1.114, 2.691, 12.069], ["Mo", -1.114, 12.375, 12.245], ["Mo", 3.342, 4.263, 12.424], ["Mo", 1.114, 13.923, 12.654], ["Mo", 1.114, 5.727, 12.885], ["Mo", -1.114, 15.495, 12.993], ["Mo", 3.342, 7.231, 13.307], ["Mo", 1.114, 16.952, 13.467], ["Mo", 1.114, 8.881, 13.522], ["Mo", 1.114, 0.538, 13.867], ["Mo", 3.342, 2.331, 14.034], ["Mo", -1.114, 10.299, 14.049], ["Mo", 1.114, 11.772, 14.463], ["Mo", -1.114, 13.58, 14.616], ["Mo", 3.342, 5.031, 15.13], ["Mo", 1.114, 7.083, 15.199], ["Mo", 1.114, 2.797, 15.424], ["Mo", 3.342, 0.518, 15.728], ["Mo", -1.114, 16.266, 15.723], ["Mo", 1.114, 14.042, 16.003], ["Mo", -1.114, 11.758, 16.308], ["Mo", 1.114, 9.602, 16.323], ["Mo", 3.342, 7.352, 16.573], ["Mo", 1.114, 5.089, 16.748], ["Mo", 3.342, 2.922, 16.959], ["Mo", 1.114, 0.69, 17.151], ["Mo", 1.114, 16.344, 17.313], ["Mo", -1.114, 14.158, 17.54], ["Mo", 1.114, 11.927, 17.733], ["Mo", -1.114, 9.683, 17.892], ["Mo", 1.114, 7.493, 18.134], ["Mo", 3.342, 5.277, 18.317], ["Mo", 1.114, 3.052, 18.53], ["Mo", 3.342, 0.829, 18.739], ["Mo", -1.114, 16.5, 18.915], ["Mo", 1.114, 14.286, 19.105], ["Mo", -1.114, 12.064, 19.327], ["Mo", 1.114, 9.838, 19.502], ["Mo", 3.342, 7.626, 19.687], ["Mo", 1.114, 5.407, 19.877], ["Mo", 3.342, 3.185, 20.096], ["Mo", 1.114, 0.961, 20.282], ["Mo", 1.114, 16.637, 20.465], ["Mo", -1.114, 14.426, 20.671], ["Mo", 1.114, 12.199, 20.869], ["Mo", -1.114, 9.977, 21.048], ["Mo", 1.114, 7.767, 21.263], ["Mo", 3.342, 5.547, 21.462], ["Mo", 1.114, 3.326, 21.66], ["Mo", 3.342, 1.111, 21.861], ["Mo", -1.114, 16.783, 22.057], ["Mo", 1.114, 14.561, 22.244], ["Mo", -1.114, 12.341, 22.451], ["Mo", 1.114, 10.12, 22.643], ["Mo", 3.342, 7.902, 22.83], ["Mo", 1.114, 5.683, 23.034], ["Mo", 3.342, 3.465, 23.232], ["Mo", 1.114, 1.248, 23.422], ["Mo", 1.114, 16.924, 23.62], ["Mo", -1.114, 14.704, 23.813], ["Mo", 1.114, 12.486, 24.008], ["Mo", -1.114, 10.269, 24.198], ["Mo", 1.114, 8.047, 24.399]], "upper_crystal": {"fills_the_heights_above_A": 24.503, "vectors_A": [[4.4559, 0.0, 0.0], [2.2279, 17.893, 0.0], [-2.2279, -2.2193, 0.1962]], "atoms_A": [["Mo", 1.114, 23.439, 21.462]]}}, "notes_on_the_results": {"doubts": ["In the transmission's longer slab r²SCAN leaves a force of 0.15 eV/Å on a relaxed atom."]}, "run_times": ["r²SCAN relaxation between two leads, in our DFT code (177 atoms): 29 s on one H100.", "r²SCAN transmission in our DFT code (257 atoms): 380 s on one H100.", "PBEsol transmission in our DFT code (257 atoms): 373 s on one H100.", "LAK transmission in our DFT code (257 atoms): 832 s on one H100."]}